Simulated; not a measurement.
{"formula": "Hg6Cr2O9", "space_group": "P2_12_12_1", "property": "Bader charges", "method": {"name": "r²SCAN+U (U = 1 eV on Cr), with Bader's analysis of the density", "program": "our DFT code", "known_error": "In our tests on over 100 crystals, our DFT code's and VASP's mean charges of an element differed by 0.01 e in the median, and by about 0.3 e at most, in perchlorates, where our DFT code's match a calculation with all the electrons."}, "notes": ["Sites are numbered by element in the order of the structure's list, and are given only where an element's atoms differ by 0.05 e or more.", "A Bader charge is not an oxidation state: in a salt it's usually smaller, and in an alloy it also counts how the atoms share the space.", "Our own script averages the atoms' charges, and gives any maximum of the density on a bond between two like atoms of a non-metal or metalloid to those atoms.", "The values leave out spin–orbit coupling.", "The remaining notes are on the crystal's structure and ground state.", "In our tests on oxides, the gap in r²SCAN with a U missed measured ones by 0.5 eV on average, and was about as often too wide as too narrow."], "values": {"mean_charges_e": {"Hg": 0.65, "Cr": 2.17, "O": -0.92}, "charges_of_unlike_sites_e": {"Hg1": 0.68, "Hg2": 0.62, "Hg3": 0.68, "Hg4": 0.62, "Hg5": 0.64, "Hg6": 0.69, "O1": -1.01, "O2": -0.88, "O3": -0.96, "O4": -0.86, "O5": -0.95, "O6": -0.88, "O7": -0.86, "O8": -0.88, "O9": -0.98}, "mean_basin_volumes_Å3": {"Hg": 25.0, "Cr": 7.3, "O": 15.5}}, "structure": {"cell": {"a": 7.399, "b": 8.071, "c": 20.396}, "sites": [["Hg", "4a", 0.0265, 0.0212, 0.4548], ["Hg", "4a", 0.0364, 0.4423, 0.8614], ["Hg", "4a", 0.0884, 0.6518, 0.6199], ["Hg", "4a", 0.1013, 0.7767, 0.306], ["Hg", "4a", 0.1214, 0.2485, 0.535], ["Hg", "4a", 0.2133, 0.6803, 0.1943], ["Cr", "4a", 0.0265, 0.0843, 0.0587], ["Cr", "4a", 0.2001, 0.8181, 0.7983], ["O", "4a", 0.0204, 0.2804, 0.0953], ["O", "4a", 0.0577, 0.9508, 0.7677], ["O", "4a", 0.0906, 0.7023, 0.8543], ["O", "4a", 0.1199, 0.0989, 0.9872], ["O", "4a", 0.1314, 0.0789, 0.3336], ["O", "4a", 0.1451, 0.9595, 0.1041], ["O", "4a", 0.1776, 0.5146, 0.4493], ["O", "4a", 0.2215, 0.299, 0.2401], ["O", "4a", 0.2263, 0.4268, 0.602]], "relaxed_in": "r²SCAN+U (U = 1 eV on Cr)", "starting_structure": "a calculated one from the Materials Project"}, "ground_state": {"method": "r²SCAN+U", "program": "our DFT code", "energy_above_hull_meV_per_atom": 9, "magnetic_order": "none"}, "run_times": {"this_property": ["Our DFT code, r²SCAN+U single point with Bader charges (68 atoms, 40 k-points): 5.6 min on 16 vCPUs (Intel Xeon)."]}}